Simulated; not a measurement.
{"material": "amorphous SiO₂/largely crystalline HfO₂ with an oxide layer of 75% Mo and 25% Te", "family": "dipole layers between amorphous silica and largely crystalline hafnia", "design": {"dopant": "Te", "codopant": "Mo", "share": 75}, "added_cations_1e14_per_cm2": {"Mo": 5.44, "Te": 1.81}, "method": "Learned potentials made this structure. NEP89 quenched the two films, and PET-MAD relaxed them, and then, with every mass set to 25 u, melted the middle of the stack at 5000 K, held it at 3200 K for 4.5 ps, cooled it to 1400 K in 9 ps and then to 100 K, and relaxed it. r²SCAN at 500 eV (PAW, Γ point, dipole correction) then relaxed it for up to 12 steps, towards 0.12 eV/Å. Atoms tagged 0 stayed where the potentials put them, and those tagged 2 moved as one body. The undoped stacks' and crystalline oxides' values were calculated beforehand in the DFT code, with the same PAW files. A threshold shift is the vacuum step of a blank, which is the same stack with a layer of HfO₂, less this stack's.", "check_against_measurements": "This method missed its check: for six elements, differences between mean shifts were 0.32 V off, where 0.25 was allowed and predicting no change gives 0.44. That supports a large change's direction, and not its size. The other quantities are unchecked. No measured shift was compared for Mo. No measured shift was compared for Te.", "limits": "There is no silicon channel, gate metal or fixed charge, and the layer was put at the interface by hand. The potentials have no explicit long-range electrostatics. PET-MAD's energies favour large dipoles more than r²SCAN's do, so it probably exaggerates differences between layers. The slab's free faces can set its gap. The melt's height is fixed by an assumed volume for each oxide, which the added thickness mostly repeats.", "note": "This is one small glass. Its step scatters from glass to glass by 0.6 to 1.2 V, depending on the layer, so only the mean of many is a prediction. A state's shares are as the DFT code divides it among the atoms, and another division would give other shares.", "zero_of_the_shifts": "The blank only adds HfO₂ to HfO₂, which should shift nothing, yet its vacuum step lies 0.26 ± 0.05 V from that of the stack with no layer, for an unknown cause. So the zero of these shifts is unsure by about that much, and those from the blank were mostly more negative than the measured ones.", "threshold_shift_of_all_cells_V": {"mean": -0.479, "standard_error": 0.072, "cells": 123, "mean_from_the_stack_with_no_layer": -0.195}, "r2SCAN": {"vacuum_step_hafnia_less_silica_eV": -0.446, "slab_gap_eV": 1.218, "highest_filled_state_shares": {"Si": 0.0, "O": 0.95, "Hf": 0.04, "Mo": 0.01, "Te": 0.0}, "lowest_empty_state_shares": {"Si": 0.03, "O": 0.38, "Hf": 0.0, "Mo": 0.59, "Te": 0.01}, "threshold_shift_V": -1.247, "largest_force_left_eV_per_angstrom": 0.088, "dopants": {"Mo": {"effective_coordination_number": 3.96, "oxygen_bond_angstrom": 1.781, "share_of_its_oxygens_on_Si": 0.16, "share_of_its_oxygens_on_Hf": 0.52}, "Te": {"effective_coordination_number": 3.18, "oxygen_bond_angstrom": 1.896, "share_of_its_oxygens_on_Si": 0.29, "share_of_its_oxygens_on_Hf": 0.29}}, "Si_O_Si_bridges": 43, "oxygens_on_one_Si": 10, "O_O_bonds": 0}, "structure_from_the_learned_potentials": {"cell_angstrom": [10.5, 10.5, 31.0], "elements": "Si O O O O O Si O O O O O Si Si O Si O O O Si O O O Si O Si Si Si O O Si Si O Si Si Si O O O Si Si O Si O O Si O O O O O Si O Si O O O O Si O Si O Si O O O O O O O O O O O O O O O Hf Hf O O O O O Hf Hf Hf Hf O O O O O O O Hf O Hf Hf O Hf O Hf Hf O O O O O Hf O O O O O O Hf O O O Hf O O Hf Hf O Hf O O Hf O Hf Hf O Hf O O O O O O Hf Hf O Mo O Mo O O Mo Mo O O O Te O O O O Mo O O O O O O O Te Mo O O O O", "tags": "110111110011111110000100100001110110001000001000001010101010001011100111111222121221212111212211212222212221112112122112121111122212212211122211111111111111111111111111111111", "positions_angstrom": [[1.304, 4.602, 11.5], [1.93, 4.991, 10.068], [5.498, 1.942, 7.946], [7.841, 9.332, 11.444], [6.266, 4.581, 21.736], [10.23, 5.01, 11.387], [2.221, 6.484, 9.553], [5.147, 5.135, 12.146], [8.62, 5.064, 6.847], [3.021, 6.167, 8.153], [3.226, 9.967, 11.29], [5.398, 8.226, 11.956], [6.273, 9.202, 11.02], [5.028, 8.027, 13.523], [3.934, 3.954, 14.051], [7.004, 6.436, 15.035], [10.2, 1.852, 10.367], [2.45, 4.68, 5.944], [6.457, 4.384, 8.176], [3.416, 8.642, 6.408], [3.221, 0.674, 7.586], [8.394, 5.78, 9.37], [1.993, 8.897, 7.204], [6.089, 3.212, 7.124], [7.668, 4.417, 11.503], [8.752, 9.887, 7.469], [2.376, 6.126, 6.638], [6.188, 8.374, 7.959], [5.011, 3.895, 6.121], [3.794, 1.677, 10.056], [3.822, 5.294, 13.131], [4.195, 0.778, 11.337], [9.232, 0.253, 6.169], [8.726, 5.503, 10.934], [6.56, 4.466, 12.678], [0.744, 7.982, 7.73], [3.233, 3.182, 7.939], [9.786, 8.64, 7.641], [0.908, 7.386, 9.204], [7.53, 5.58, 7.963], [8.826, 3.444, 6.748], [0.48, 1.343, 7.787], [0.002, 1.269, 6.227], [3.533, 9.895, 5.377], [2.671, 7.452, 10.818], [3.462, 3.5, 6.34], [7.404, 2.807, 6.277], [4.726, 8.61, 7.341], [8.807, 0.345, 8.788], [3.287, 2.171, 5.433], [8.472, 6.852, 11.792], [3.953, 1.818, 8.488], [3.429, 7.764, 19.329], [2.821, 0.724, 5.98], [2.284, 5.322, 12.574], [9.991, 2.781, 5.82], [4.0, 1.655, 12.653], [9.069, 2.975, 8.29], [8.957, 8.352, 12.073], [6.768, 6.92, 7.541], [9.789, 1.638, 8.847], [0.836, 6.633, 6.8], [4.769, 2.565, 13.771], [7.237, 9.408, 7.295], [5.693, 0.212, 11.113], [1.001, 0.207, 12.13], [1.439, 3.019, 11.834], [3.229, 7.18, 5.727], [1.272, 0.677, 5.466], [10.452, 8.489, 11.419], [4.05, 6.751, 13.796], [6.152, 8.576, 9.545], [3.65, 8.935, 21.974], [5.237, 5.615, 19.404], [9.205, 1.729, 21.957], [10.08, 5.336, 25.573], [2.022, 5.342, 25.613], [7.59, 3.594, 23.805], [9.837, 3.557, 21.405], [0.874, 0.086, 25.193], [5.992, 6.057, 16.219], [10.117, 3.585, 23.616], [2.024, 8.835, 25.613], [1.097, 9.302, 18.238], [4.824, 5.348, 25.554], [7.512, 8.654, 20.069], [3.455, 8.84, 24.078], [4.625, 0.105, 21.44], [8.918, 6.909, 17.694], [0.643, 0.911, 19.988], [4.826, 1.847, 25.556], [6.462, 7.7, 14.19], [10.116, 7.088, 23.617], [4.865, 7.092, 23.596], [8.768, 8.826, 21.918], [3.385, 0.244, 19.756], [8.708, 5.343, 24.101], [9.16, 7.298, 19.666], [8.707, 1.844, 24.1], [0.875, 7.088, 25.195], [7.593, 7.095, 23.805], [6.115, 0.096, 25.188], [4.824, 8.845, 25.552], [10.167, 0.123, 18.199], [0.876, 3.587, 25.195], [2.336, 0.088, 23.795], [4.864, 3.591, 23.6], [9.178, 9.02, 17.137], [9.605, 3.283, 15.628], [1.075, 6.206, 20.725], [6.117, 3.594, 25.188], [5.436, 0.768, 17.754], [3.638, 5.845, 21.756], [7.264, 5.345, 25.617], [10.197, 3.728, 19.134], [2.339, 3.591, 23.798], [10.08, 8.844, 25.572], [4.784, 10.413, 15.825], [1.698, 4.126, 16.317], [2.026, 1.837, 25.612], [5.571, 1.901, 20.372], [6.117, 7.095, 25.185], [3.252, 6.138, 17.109], [0.38, 6.393, 17.392], [2.534, 7.508, 21.049], [5.084, 6.89, 17.743], [3.455, 2.891, 18.792], [3.456, 1.84, 24.081], [7.267, 1.847, 25.623], [7.589, 0.097, 23.806], [10.005, 7.078, 21.465], [7.264, 8.847, 25.618], [3.455, 5.343, 24.08], [2.302, 2.059, 20.297], [2.336, 7.09, 23.793], [8.707, 8.846, 24.099], [8.357, 7.119, 15.686], [8.959, 10.113, 19.744], [6.101, 9.889, 20.434], [4.863, 0.094, 23.599], [10.084, 1.837, 25.569], [10.115, 0.084, 23.614], [10.076, 10.414, 21.463], [3.025, 9.525, 18.21], [6.979, 7.662, 18.365], [0.673, 2.683, 15.793], [8.678, 1.765, 17.918], [8.614, 9.371, 15.35], [7.187, 5.22, 13.984], [4.963, 1.753, 15.111], [5.192, 2.226, 18.708], [1.768, 8.896, 11.734], [4.466, 9.377, 14.158], [7.978, 3.385, 20.226], [0.741, 1.58, 17.196], [1.808, 5.292, 17.899], [3.37, 1.696, 21.917], [1.941, 8.416, 13.303], [6.214, 2.951, 13.109], [7.012, 9.987, 15.518], [8.523, 3.418, 18.568], [6.363, 3.359, 18.097], [9.083, 5.34, 21.961], [6.524, 7.292, 21.232], [0.876, 8.755, 21.44], [1.261, 3.392, 21.212], [8.333, 5.002, 17.656], [9.579, 0.276, 15.298], [0.068, 1.785, 12.285], [5.422, 5.893, 21.163], [4.625, 8.702, 17.116], [1.136, 2.014, 14.214], [3.027, 0.157, 16.596], [9.092, 8.724, 13.651]]}, "structure_after_r2SCAN": {"cell_angstrom": [10.5, 10.5, 31.0], "elements": "Si O O O O O Si O O O O O Si Si O Si O O O Si O O O Si O Si Si Si O O Si Si O Si Si Si O O O Si Si O Si O O Si O O O O O Si O Si O O O O Si O Si O Si O O O O O O O O O O O O O O O Hf Hf O O O O O Hf Hf Hf Hf O O O O O O O Hf O Hf Hf O Hf O Hf Hf O O O O O Hf O O O O O O Hf O O O Hf O O Hf Hf O Hf O O Hf O Hf Hf O Hf O O O O O O Hf Hf O Mo O Mo O O Mo Mo O O O Te O O O O Mo O O O O O O O Te Mo O O O O", "tags": "110111110011111110000100100001110110001000001000001010101010001011100111111222121221212111212211212222212221112112122112121111122212212211122211111111111111111111111111111111", "positions_angstrom": [[1.281, 4.472, 11.477], [1.851, 4.92, 10.028], [5.498, 1.942, 7.946], [7.876, 9.166, 11.493], [6.28, 3.986, 21.738], [10.202, 4.869, 11.386], [2.205, 6.418, 9.557], [5.145, 4.925, 12.143], [8.62, 5.064, 6.847], [3.021, 6.167, 8.153], [3.211, 9.843, 11.216], [5.458, 8.038, 11.975], [6.302, 9.066, 11.065], [5.076, 7.798, 13.542], [3.935, 3.75, 14.059], [7.023, 6.112, 15.051], [10.186, 1.891, 10.359], [2.45, 4.68, 5.944], [6.457, 4.384, 8.176], [3.416, 8.642, 6.408], [3.221, 0.674, 7.586], [8.382, 5.724, 9.382], [1.993, 8.897, 7.204], [6.089, 3.212, 7.124], [7.644, 4.224, 11.451], [8.752, 9.887, 7.469], [2.376, 6.126, 6.638], [6.188, 8.374, 7.959], [5.011, 3.895, 6.121], [3.855, 1.598, 10.054], [3.826, 5.089, 13.131], [4.19, 0.641, 11.322], [9.232, 0.253, 6.169], [8.693, 5.348, 10.935], [6.553, 4.228, 12.652], [0.744, 7.982, 7.73], [3.233, 3.182, 7.939], [9.786, 8.64, 7.641], [0.945, 7.41, 9.214], [7.53, 5.58, 7.963], [8.826, 3.444, 6.748], [0.48, 1.343, 7.787], [0.002, 1.269, 6.227], [3.533, 9.895, 5.377], [2.695, 7.301, 10.854], [3.462, 3.5, 6.34], [7.404, 2.807, 6.277], [4.726, 8.61, 7.341], [8.807, 0.345, 8.788], [3.287, 2.171, 5.433], [8.426, 6.666, 11.831], [3.953, 1.818, 8.488], [3.529, 7.312, 19.329], [2.821, 0.724, 5.98], [2.3, 5.155, 12.541], [9.991, 2.781, 5.82], [3.94, 1.472, 12.658], [9.069, 2.975, 8.29], [8.95, 8.144, 12.149], [6.768, 6.92, 7.541], [9.789, 1.638, 8.847], [0.836, 6.633, 6.8], [4.746, 2.34, 13.787], [7.237, 9.408, 7.295], [5.696, 0.066, 11.181], [0.941, 0.072, 11.868], [1.429, 2.899, 11.867], [3.229, 7.18, 5.727], [1.272, 0.677, 5.466], [10.469, 8.253, 11.542], [4.048, 6.554, 13.78], [6.165, 8.529, 9.55], [3.753, 8.369, 22.04], [5.303, 5.162, 19.422], [9.306, 1.15, 22.048], [10.19, 4.753, 25.656], [2.133, 4.759, 25.695], [7.701, 3.01, 23.887], [9.928, 2.978, 21.506], [0.985, -0.497, 25.276], [6.02, 5.676, 16.221], [10.227, 3.002, 23.698], [2.134, 8.252, 25.695], [1.197, 8.853, 18.221], [4.935, 4.765, 25.637], [7.61, 8.113, 20.161], [3.565, 8.257, 24.161], [4.711, -0.455, 21.532], [8.957, 6.406, 17.75], [0.742, 0.379, 20.074], [4.936, 1.264, 25.639], [6.478, 7.394, 14.232], [10.227, 6.504, 23.699], [4.976, 6.509, 23.678], [8.88, 8.254, 21.99], [3.494, -0.267, 19.817], [8.818, 4.76, 24.183], [9.242, 6.737, 19.722], [8.818, 1.26, 24.183], [0.985, 6.505, 25.278], [7.703, 6.512, 23.888], [6.226, -0.487, 25.27], [4.935, 8.262, 25.635], [10.249, -0.354, 18.298], [0.987, 3.004, 25.278], [2.447, -0.495, 23.877], [4.975, 3.008, 23.682], [9.216, 8.552, 17.249], [9.623, 2.79, 15.734], [1.183, 5.69, 20.723], [6.228, 3.011, 25.27], [5.541, 0.332, 17.818], [3.73, 5.344, 21.776], [7.375, 4.762, 25.7], [10.32, 3.204, 19.161], [2.45, 3.008, 23.88], [10.19, 8.261, 25.655], [4.875, 10.139, 15.882], [1.712, 3.643, 16.316], [2.137, 1.254, 25.695], [5.712, 1.353, 20.483], [6.228, 6.512, 25.267], [3.296, 5.661, 17.148], [0.431, 5.897, 17.418], [2.638, 6.994, 21.052], [5.129, 6.48, 17.782], [3.576, 2.418, 18.948], [3.566, 1.257, 24.163], [7.378, 1.264, 25.705], [7.699, -0.486, 23.889], [10.113, 6.509, 21.526], [7.375, 8.264, 25.701], [3.566, 4.76, 24.163], [2.403, 1.539, 20.395], [2.447, 6.507, 23.876], [8.817, 8.263, 24.181], [8.388, 6.74, 15.727], [9.064, 9.566, 19.831], [6.186, 9.327, 20.528], [4.974, -0.49, 23.682], [10.195, 1.254, 25.651], [10.226, -0.499, 23.696], [10.182, 9.845, 21.548], [3.123, 9.089, 18.22], [7.04, 7.176, 18.43], [0.693, 2.186, 15.829], [8.744, 1.252, 18.004], [8.672, 8.984, 15.493], [7.223, 4.937, 13.954], [4.951, 1.479, 15.102], [5.305, 1.75, 18.848], [1.778, 8.761, 11.721], [4.555, 9.158, 14.182], [8.12, 2.853, 20.309], [0.814, 1.113, 17.244], [1.855, 4.802, 17.908], [3.456, 1.132, 22.002], [2.03, 8.438, 13.32], [6.179, 2.717, 13.083], [7.088, 9.649, 15.659], [8.638, 2.916, 18.64], [6.472, 2.888, 18.247], [9.211, 4.772, 22.034], [6.672, 6.706, 21.301], [0.985, 8.205, 21.503], [1.349, 2.865, 21.29], [8.415, 4.502, 17.716], [9.691, -0.142, 15.476], [0.068, 1.637, 12.253], [5.508, 5.356, 21.193], [4.701, 8.291, 17.097], [1.117, 1.617, 14.179], [3.13, -0.18, 16.672], [9.069, 8.445, 13.731]]}, "run_times": ["melt and quench of 2 cells with the learned potential PET-MAD, 64 runs (174 atoms): 2,649 to 7,517 s each on 4 vCPUs (AMD EPYC, Intel Xeon).", "r²SCAN relaxation, 128 runs (174 atoms): 119 to 996 s each on 16 vCPUs (AMD EPYC, Intel Xeon).", "HSE06 single point, 4 runs (174 atoms): 611 to 1,104 s each on 16 vCPUs (AMD EPYC, Intel Xeon)."]}